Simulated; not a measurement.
{"formula": "Mg2Ni3Zn", "space_group": "P6_3/mmc", "property": "electric field gradients and quadrupole couplings", "method": {"name": "r²SCAN", "program": "our DFT code", "known_error": "In our tests on 74 crystals, 83 quadrupole couplings of various elements lay typically 10% from the measured ones, and within 25% four times in five, though small ones can be far off."}, "notes": ["The gradients are for atoms at rest. Vzz is the tensor's principal value of largest size. A coupling is the size of eQVzz/h, for the isotope's tabulated quadrupole moment Q (Stone, IAEA, INDC(NDS)-0833, 2021).", "The gradient at Ni is less sure than the known error says. In our repeats of gradients over 0.3 × 10²¹ V/m² that passed our other checks, our DFT code's and VASP's sizes differed by over a quarter at 17 of 48 sites of Ni and 12 of 44 of Ir, against 4% of all others."], "caution": "Some of these results are doubtful; see the notes after them.", "values": {"sites": {"Mg": {"Vzz_1e21_V_per_m2": -0.56, "asymmetry": 0.0, "isotope": "25Mg", "quadrupole_coupling_size_MHz": 2.71, "highest_NQR_line_MHz": 0.814}, "Ni": {"Vzz_1e21_V_per_m2": -4.67, "asymmetry": 0.19, "isotope": "61Ni", "quadrupole_coupling_size_MHz": 18.3, "highest_NQR_line_MHz": 9.2}, "Zn": {"Vzz_1e21_V_per_m2": -7.32, "asymmetry": 0.0, "Vzz_axis": "along c", "isotope": "67Zn", "quadrupole_coupling_size_MHz": 21.6, "highest_NQR_line_MHz": 6.48}}}, "structure": {"cell": {"a": 4.921, "c": 7.671}, "sites": [["Mg", "4f", "1/3", "2/3", 0.0655], ["Ni", "6h", 0.828, 0.656, 0.25], ["Zn", "2a", 0, 0, 0]], "relaxed_in": "r²SCAN", "starting_structure": "a calculated one from the Open Quantum Materials Database"}, "ground_state": {"method": "r²SCAN", "program": "our DFT code", "energy_above_hull_meV_per_atom": 1, "magnetic_order": "none"}, "notes_on_the_results": {"notes": ["At Mg and Ni, a coarser mesh of k-points may change the gradient by up to a quarter, or by 0.04 × 10²¹ V/m² where it is small."]}, "run_times": {"this_property": ["Our DFT code, r²SCAN single point with electric field gradients (12 atoms, 1,521 k-points): 10 s on 16 vCPUs (AMD EPYC).", "Our DFT code, r²SCAN single point with electric field gradients (12 atoms, 700 k-points): 19 s on 4 vCPUs (AMD EPYC).", "Together these used 3.9 vCPU-minutes."]}}